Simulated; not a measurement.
{"formula": "CaWO4", "space_group": "I4_1/a", "property": "large polarons", "method": {"name": "r²SCAN, by Fröhlich's model and Feynman's solution of it, from the band masses, the Born charges and the vibrations at Γ", "program": "dft", "known_error": "In our tests on six simple semiconductors and halides, the electrons' coupling lay within 20% of the value that follows from measurements in five (listed by Devreese, arXiv:cond-mat/0004497) and was half of it in CuCl (whose measured phonon we took from memory), and holes, edges of d or f bands and compounds of Pb, Bi or Po weren't tested."}, "notes": ["Spin–orbit coupling is left out. Where an edge is made of the levels of W, other than s levels, it can change that carrier's mass severalfold, and the other values change with the mass.", "Masses are in electron masses, at the polar phonons' energy from each band edge, and α is the Fröhlich coupling. The model leaves out short-range forces, which can trap a carrier whatever its α.", "The remaining notes are on the crystal's structure and ground state.", "In a wide-gap oxide of Ti, V, Nb, Ta, Mo or W, the gap in r²SCAN is typically 0 to 15% below the measured edge of absorption, by our tests."], "structure": {"origin_choice": 2, "cell": {"a": 5.243, "c": 11.341}, "sites": [["Ca", "4a", 0, 0.25, 0.125], ["W", "4b", 0, 0.25, 0.625], ["O", "16f", 0.1535, 0.0087, 0.711]], "relaxed_in": "r²SCAN", "starting_structure": "a calculated one from the Materials Project"}, "values": {"electron_frohlich_coupling": 5.34, "electron_polaron_binding_meV": 342, "electron_polaron_mass_m_e": null, "hole_frohlich_coupling": 4.87, "hole_polaron_binding_meV": 311, "hole_polaron_mass_m_e": null, "mean_longitudinal_polar_phonon_meV": 59}, "ground_state": {"method": "r²SCAN", "program": "dft", "energy_above_hull_meV_per_atom": 0, "magnetic_order": "none"}, "notes_on_the_results": {"notes": ["ε∞ is 3.60 and ε₀ is 10.3, and 1/ε∞ − 1/ε₀, as a mean over directions, is 0.180. The longitudinal polar modes that screen most lie between 32 and 112 meV. One mean stands for them only roughly.", "Electrons, at Γ: the conductivity mass is 3.7, and α uses ⟨√m⟩² = 3.6. Summed over the polar modes, α is 5.34, and with a mean phonon of 59 meV the length √(ħ/2mω) is 4.2 Å. The polaron is bound by 342 meV, and its mass is 18. With the band's anisotropy, the coupling adds to the polaron's mass, to first order, as α = 5.59 would in a round band. The polaron's mass counts as no value, since at so strong a coupling it rises steeply with any error in α, and the carrier may trap itself.", "Holes, at Γ: the conductivity mass is 3.1, and α uses ⟨√m⟩² = 3.0, over 2 bands. Summed over the polar modes, α is 4.87, and with a mean phonon of 59 meV the length √(ħ/2mω) is 4.6 Å. The polaron is bound by 311 meV, and its mass is 15. With the band's anisotropy, the coupling adds to the polaron's mass, to first order, as α = 5.86 would in a round band. The bands' mixing, which is left out, would make the polaron heavier. By direction and band, the masses run from about 1.1 to 15 or more, so one mass stands for them only roughly. The polaron's mass counts as no value, since at so strong a coupling it rises steeply with any error in α, and the carrier may trap itself.", "Each band within 0.12 eV of an edge is calculated out to 0.4 Å⁻¹ from it, and interpolated smoothly between the calculated directions. The conductivity mass is from the carriers' mean squared speed in those bands, by Boltzmann's weights. Their kT is set to two fifths of the phonons' energy, so that a parabolic band's current would be carried at that energy.", "For the coupling and the range of masses, a band is taken as a parabola in each direction, which understates α and the polaron's mass where it flattens further out. Where it doesn't reach the phonons' energy, the parabola is fitted where it comes nearest to that, and is rough. In the coupling, a split-off band counts by its Boltzmann factor at 300 K, or is left out if it's over 0.04 eV away and flat in some direction. A polaron's mass is the conductivity mass times the factor that Feynman's whole solution gives for the ellipsoid that best fits its band.", "The remaining notes are on the crystal's structure and ground state.", "The crystal's relaxation began in space group C2/c with 12 atoms in the primitive cell, and ended within 0.03 Å of the higher symmetry of space group I4_1/a.", "An estimate puts this formula's other structure higher. It rests on a stored DFT result in the DFT code's r²SCAN+rVV10, shifted by a fit to the scale of the DFT code's r²SCAN. Only the shift depends on a structure that a learned potential relaxed."]}, "run_times": {"this_property": ["r²SCAN DFPT Γ-point phonons, permittivity and Born charges with their ground state (12 atoms, 75 k-points): 2.5 min on 16 vCPUs (AMD EPYC).", "r²SCAN single point with band energies, 2 runs (12 atoms, 75 k-points): 3 s (bands at 10 k-points) and 6 s (bands at 56 k-points) on 4 vCPUs (AMD EPYC).", "Together these used 41 vCPU-minutes."]}}